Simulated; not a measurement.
{"formula": "Zr(PO4)F", "space_group": "C2/c", "property": "point defect", "of": {"defect": "interstitial H"}, "method": {"name": "HSE06 supercell at one k-point, with the atoms held where r²SCAN left them after a search in PBEsol, and corrected for its size", "program": "VASP 6.6.1, with our DFT code for the band gap and the permittivities, and pydefect 0.10.1 for the correction", "known_error": "Hydrogen's levels were 0.09 eV from measured ones on average in eight semiconductors, though in wide gaps it came out deep where a shallow state is also seen."}, "notes": ["Charges from +1 to −1 were calculated, in a supercell of 70 atoms whose images lie 10.7 Å apart. There, at one mean-value k-point, away from Γ, VASP relaxed eleven defect structures with PBEsol, and then, with r²SCAN, the best at each charge that the defect held. A relaxation stops, often at its first step in the second functional, once it is predicted to gain under 4 meV more in the first or 8 meV in the second, and that gain is counted. One that runs out of steps may have up to 50 meV left. The size correction (after Kumagai and Oba) uses a static permittivity of 7.9 to 10.6 by axis.", "Only its likeliest places were calculated, so a lower one may have been missed. Only the nearest neighbours are listed, so longer bonds may be left out.", "The remaining notes are on the crystal's structure and ground state.", "The gap in r²SCAN is typically 20 to 30% too narrow, by our tests."], "caution": "Some of these results are doubtful; see the notes after them.", "structure": {"cell": {"a": 7.717, "b": 7.373, "c": 7.715, "beta": 117.81}, "sites": [["Zr", "4c", 0.25, 0.25, 0], ["P", "4e", 0, 0.1303, 0.25], ["O", "8f", 0.0978, 0.2494, 0.1585], ["O", "8f", 0.1553, 0.0084, 0.408], ["F", "4e", 0, 0.6632, 0.25]], "relaxed_in": "r²SCAN", "starting_structure": "a guess, made by putting other elements into another crystal's structure, and relaxing or resizing it with learned potentials"}, "values": {"host_band_gap_eV": 6.13, "stable_charges": [1, -1], "transition_levels": [{"charges": "+1/-1", "above_valence_band_eV": 4.4, "below_conduction_band_eV": 1.73}]}, "ground_state": {"method": "r²SCAN", "program": "our DFT code", "energy_above_hull_meV_per_atom": 7, "magnetic_order": "none"}, "notes_on_the_results": {"notes": ["VASP then ran HSE06 on four of the defect's structures and on the perfect cell, with the atoms held. Those are the states that were stable in r²SCAN or might become so, and the hybrid hasn't tested any other charge. The valence-band top is the perfect cell's highest level, moved by r²SCAN's step from its k-point to the true top, and the gap of 6.1 eV is HSE06's by our DFT code.", "As the Fermi level rises through the gap, the defect's charge goes from +1 to −1. (+1/−1) lies 4.40 eV above the valence-band top and 1.73 eV below the conduction-band bottom. It takes more than one electron at once (negative U), and there the charge 0 lies 0.97 eV higher.", "Counting from the valence-band top, the study from r²SCAN's energies, in the same gap, has (+1/−1) at 4.26 eV.", "At a charge of +1, it has 1 O at 1.02 Å. At a charge of −1, it has 2 Zr at 1.98 Å, 1 F at 2.16 Å and 3 O at 2.39 Å, and one F atom has moved 0.9 Å away from it.", "HSE06 often makes so wide a gap too narrow, by a few tenths of an eV or, in the widest, by over 2 eV, so levels may lie further from one edge or both than is given, and one just inside the true gap may be missed."]}, "run_times": {"this_property": ["Our DFT code, r²SCAN single point (14 atoms, 45 k-points): 8 s on 4 vCPUs (Intel Xeon).", "Our DFT code, HSE06 single point with band energies (14 atoms, 45 k-points, bands at 5 k-points): 53 s on 16 vCPUs (Intel Xeon).", "Our DFT code, r²SCAN single point with band energies (14 atoms, 96 k-points, bands at 4 k-points): 11 s on 4 vCPUs (Intel Xeon).", "Our DFT code, r²SCAN DFPT Γ-point phonons, permittivity and Born charges with their ground state (14 atoms, 45 k-points, further k-points of its own for the field's response): 35 s on 16 vCPUs (Intel Xeon).", "pydefect, finite-size charge corrections, 18 runs: 2 to 4 s each on 4 vCPUs, summing to 47 s.", "Its runs, timed or not, include those on the perfect crystal, and the semilocal search for the defect's structures."]}}